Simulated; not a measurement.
{"formula": "BaCoTeO5", "space_group": "C2/c", "property": "lattice thermal conductivity", "of": {"temperature_K": 300}, "method": {"name": "harmonic phonons by finite displacements in r²SCAN+U", "program": "Our DFT code for the forces and phonopy 4.13 for the interpolation, with our own scripts for the force constants and sums", "known_error": "In our tests of r²SCAN, 11 of 136 crystals with a measured structure had an imaginary mode, and in 7 crystals whose lowest mode was at 20i to 73i cm⁻¹, VASP's lay within 9 cm⁻¹ of it."}, "notes": ["The values leave out spin–orbit coupling.", "The remaining notes are on the crystal's structure and ground state.", "In our tests on oxides, the gap in r²SCAN with a U missed measured ones by 0.5 eV on average, and was about as often too wide as too narrow.", "r²SCAN+U can choose the wrong magnetic order, or give one to a crystal that really has none."], "structure": {"cell": {"a": 6.959, "b": 9.649, "c": 7.454, "beta": 112.23}, "sites": [["Ba", "4e", 0, 0.3367, 0.25], ["Co", "4e", 0, 0.6924, 0.25], ["Te", "4a", 0, 0, 0], ["O", "4e", 0, 0.0605, 0.25], ["O", "8f", 0.0912, 0.1843, 0.5873], ["O", "8f", 0.2154, 0.4389, 0.9225]], "relaxed_in": "r²SCAN+U (U = 2.3 eV on Co)", "starting_structure": "a calculated one from the Alexandria database"}, "values": {"conductivity_W_per_m_K": null}, "ground_state": {"method": "r²SCAN+U", "program": "our DFT code", "energy_above_hull_meV_per_atom": 32, "magnetic_order": "antiferromagnetic"}, "notes_on_the_results": {"notes": ["No conductivity was calculated, since the Boltzmann equation needs every phonon to be real.", "There are imaginary modes at 1 of the 6 wavevectors that were calculated. The lowest calculated mode is 20i cm⁻¹ at Γ. It has 52% of its kinetic energy on O, 29% on Ba and 20% on Co. O moves furthest. So the crystal would probably distort at 0 K, unless zero-point motion prevents it. Heat can make such a structure stable, which harmonic phonons can't show. The interpolation between the waves goes down to 42i cm⁻¹, which may be its own error."]}, "run_times": {"this_property": ["Our DFT code, r²SCAN+U single point, 122 runs (spin-polarised): from 33 s (32 atoms, 64 k-points) to 1.8 min (64 atoms, 32 k-points) on 16 vCPUs (AMD EPYC), summing to 2.3 h.", "Our DFT code, PBEsol+U single point, 2 runs (32 atoms, 24 k-points, spin-polarised): 19 to 24 s each on 4 vCPUs (AMD EPYC).", "Our DFT code, PBEsol+U single point (32 atoms, 90 k-points, spin-polarised): 19 s on 16 vCPUs (AMD EPYC).", "Our DFT code, PBEsol+U search for the lowest filling of the orbitals (32 atoms, 8 k-points, spin-polarised, light settings): 78 s on 4 vCPUs (AMD EPYC).", "Our DFT code, PBEsol+U relaxation (32 atoms, 24 k-points, spin-polarised, 6 steps): 21 s on 16 vCPUs (AMD EPYC).", "Our DFT code, PBEsol+U single point with band energies, 2 runs (32 atoms, 90 k-points, spin-polarised): 26 s (bands at 20 k-points) and 57 s (bands at 80 k-points) on 16 vCPUs (AMD EPYC).", "Our DFT code, PBEsol+U DFPT permittivity and Born charges with their ground state (32 atoms, 48 k-points, further k-points of its own for the field's response, spin-polarised): 2.7 min on 16 vCPUs (AMD EPYC).", "phonopy, phonon spectrum and thermal properties from given force constants (16 atoms): 6 s on 4 vCPUs (AMD EPYC).", "phonopy, phonon density of states from given force constants (16 atoms): 3 s on 4 vCPUs (AMD EPYC).", "Together these used 38 vCPU-hours."]}}